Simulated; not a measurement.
{"formula": "Pb2CeMnO6", "space_group": "C2/m", "property": "altermagnetism and spin splitting", "method": {"name": "r²SCAN+U (U = 1 eV on Ce and 1.7 eV on Mn)", "program": "dft", "known_error": "Its classing of a given order agreed with a second analysis for all 137 antiferromagnets in our tests, so it is as sure as the calculated order and structure."}, "notes": ["These values belong to the calculated collinear order, which may well not be the real one, and another order would have others.", "In the calculated order, spins are opposed in all of the Mn–Mn pairs at 5.65 Å and in none at 5.73 Å. The real crystal's pattern can be another.", "The values leave out spin–orbit coupling.", "The remaining notes are on the crystal's structure and ground state.", "In our tests on oxides, the gap in r²SCAN with a U missed measured ones by 0.5 eV on average, and was about as often too wide as too narrow.", "r²SCAN+U can choose the wrong magnetic order, or give one to a crystal that really has none."], "structure": {"cell": {"a": 9.741, "b": 5.729, "c": 5.949, "beta": 124.26}, "sites": [["Pb", "4i", 0.2396, 0, 0.7086], ["Ce", "2a", 0, 0, 0], ["Mn", "2d", 0, 0.5, 0.5], ["O", "4i", 0.2689, 0, 0.2145], ["O", "8j", 0.0435, 0.264, 0.3189]], "relaxed_in": "r²SCAN+U (U = 1 eV on Ce and 1.7 eV on Mn)", "starting_structure": "a calculated one from the Alexandria database"}, "values": {"is_altermagnet": false, "largest_spin_moment_within_a_sphere_μB": 2.62}, "ground_state": {"method": "r²SCAN+U", "program": "dft", "energy_above_hull_meV_per_atom": 119, "magnetic_order": "antiferromagnetic"}, "notes_on_the_results": {"notes": ["It isn't an altermagnet, since a translation takes one spin's atoms to the other's, which makes the two spins' bands the same at every k-point. None of the orders that were searched is one."]}}